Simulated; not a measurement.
{"material": "amorphous SiO₂/largely crystalline HfO₂ with an oxide layer of 75% Zr and 25% Hg", "family": "dipole layers between amorphous silica and largely crystalline hafnia", "design": {"dopant": "Zr", "codopant": "Hg", "share": 25}, "added_cations_1e14_per_cm2": {"Hg": 1.81, "Zr": 5.44}, "method": "Learned potentials made this structure. NEP89 quenched the two films, and PET-MAD relaxed them, and then, with every mass set to 25 u, melted the middle of the stack at 5000 K, held it at 3200 K for 4.5 ps, cooled it to 1400 K in 9 ps and then to 100 K, and relaxed it. r²SCAN at 500 eV (PAW, Γ point, dipole correction) then relaxed it for up to 12 steps, towards 0.12 eV/Å. Atoms tagged 0 stayed where the potentials put them, and those tagged 2 moved as one body. The undoped stacks' and crystalline oxides' values were calculated beforehand in the DFT code, with the same PAW files. A threshold shift is the vacuum step of a blank, which is the same stack with a layer of HfO₂, less this stack's.", "check_against_measurements": "This method missed its check: for six elements, differences between mean shifts were 0.32 V off, where 0.25 was allowed and predicting no change gives 0.44. That supports a large change's direction, and not its size. The other quantities are unchecked. No measured shift was compared for Hg. No measured shift was compared for Zr.", "limits": "There is no silicon channel, gate metal or fixed charge, and the layer was put at the interface by hand. The potentials have no explicit long-range electrostatics. PET-MAD's energies favour large dipoles more than r²SCAN's do, so it probably exaggerates differences between layers. The slab's free faces can set its gap. The melt's height is fixed by an assumed volume for each oxide, which the added thickness mostly repeats.", "note": "This is one small glass. Its step scatters from glass to glass by 0.6 to 1.2 V, depending on the layer, so only the mean of many is a prediction. A state's shares are as the DFT code divides it among the atoms, and another division would give other shares.", "zero_of_the_shifts": "The blank only adds HfO₂ to HfO₂, which should shift nothing, yet its vacuum step lies 0.26 ± 0.05 V from that of the stack with no layer, for an unknown cause. So the zero of these shifts is unsure by about that much, and those from the blank were mostly more negative than the measured ones.", "threshold_shift_of_all_cells_V": {"mean": -0.465, "standard_error": 0.078, "cells": 104, "mean_from_the_stack_with_no_layer": -0.166}, "r2SCAN": {"vacuum_step_hafnia_less_silica_eV": -0.287, "slab_gap_eV": 1.233, "highest_filled_state_shares": {"O": 0.94, "Si": 0.0, "Hf": 0.05, "Zr": 0.01, "Hg": 0.0}, "lowest_empty_state_shares": {"O": 0.44, "Si": 0.03, "Hf": 0.01, "Zr": 0.04, "Hg": 0.49}, "threshold_shift_V": -2.098, "largest_force_left_eV_per_angstrom": 0.994, "dopants": {"Hg": {"effective_coordination_number": 2.89, "oxygen_bond_angstrom": 2.144, "share_of_its_oxygens_on_Si": 0.57, "share_of_its_oxygens_on_Hf": 0.43}, "Zr": {"effective_coordination_number": 5.49, "oxygen_bond_angstrom": 2.097, "share_of_its_oxygens_on_Si": 0.36, "share_of_its_oxygens_on_Hf": 0.5}}, "Si_O_Si_bridges": 44, "oxygens_on_one_Si": 8, "O_O_bonds": 0}, "structure_from_the_learned_potentials": {"cell_angstrom": [10.5, 10.5, 29.0], "elements": "O Si Si Si O O O Si O O O Si Si O Si O Si Si Si O Si O O Si O O O Si Si O O O O O Si O O Si O O Si O O O O Si O O Si O O O O Si O Si O O O Si Si O O Si O O O O O O O O Hf O O Hf O O O O Hf O O Hf Hf O Hf O O O Hf O Hf O O O O O Hf O Hf O O O Hf O O Hf O O Hf Hf O O Hf O O O O Hf Hf O O O O Hf O Hf O O Hf O O O Hf O O O Hf O Hf O O Hf Zr O Zr Zr O O O O O O O Hg O Zr O Zr O O O Zr Hg O", "tags": "1110001111100100011011100101100111000101100000110010101100000111001000012121221112122112221111122121211122121111212222112211112222121122222211211111111111111111111111", "positions_angstrom": [[2.554, 5.832, 11.498], [3.722, 4.682, 11.291], [6.383, 7.424, 9.116], [1.159, 3.825, 5.909], [6.919, 7.622, 5.925], [6.469, 1.469, 6.146], [9.915, 4.272, 9.863], [8.668, 3.674, 10.763], [9.943, 0.331, 12.746], [7.804, 0.539, 11.105], [1.021, 7.502, 13.211], [8.874, 3.632, 6.234], [10.361, 4.846, 8.41], [3.363, 3.626, 12.436], [3.841, 4.795, 5.713], [1.033, 4.197, 7.496], [7.846, 0.888, 6.824], [7.136, 1.242, 9.798], [4.681, 9.934, 9.851], [4.77, 3.497, 5.314], [6.686, 5.801, 11.778], [10.088, 0.903, 10.078], [2.17, 9.73, 13.322], [8.081, 8.376, 6.808], [1.217, 0.791, 8.146], [7.908, 4.743, 11.68], [1.856, 8.238, 7.326], [1.322, 8.705, 14.316], [0.614, 10.405, 9.377], [8.982, 2.022, 6.528], [10.392, 9.069, 8.778], [4.365, 0.423, 17.913], [5.505, 8.58, 9.752], [6.775, 6.532, 13.213], [2.26, 1.358, 7.043], [3.602, 4.779, 7.312], [3.718, 9.927, 8.536], [9.316, 1.051, 11.495], [2.317, 4.683, 5.12], [7.539, 2.83, 9.894], [2.866, 2.284, 13.176], [7.567, 8.204, 8.368], [1.594, 2.268, 5.894], [10.159, 4.002, 5.283], [4.715, 6.122, 5.391], [6.066, 3.047, 6.197], [5.197, 5.219, 11.604], [5.564, 0.812, 9.812], [0.318, 7.854, 7.802], [0.245, 6.421, 8.576], [1.547, 9.837, 10.576], [8.157, 9.908, 6.267], [1.401, 2.326, 13.881], [4.162, 3.597, 8.254], [9.314, 2.637, 11.813], [1.915, 6.119, 13.009], [7.372, 3.883, 5.673], [3.384, 2.216, 7.855], [7.768, 0.681, 8.409], [3.17, 9.232, 7.16], [5.41, 7.195, 6.401], [3.84, 4.029, 9.781], [6.94, 6.59, 10.353], [2.524, 10.224, 11.819], [5.585, 6.609, 7.916], [2.811, 0.039, 6.267], [3.968, 9.742, 11.28], [9.612, 7.793, 6.681], [8.996, 4.578, 7.557], [4.389, 8.449, 6.469], [5.712, 3.369, 7.769], [0.924, 4.965, 13.531], [4.327, 10.49, 23.451], [2.892, 4.169, 15.589], [5.8, 10.491, 22.066], [3.292, 0.024, 19.7], [3.035, 8.748, 23.823], [8.32, 6.989, 21.872], [9.463, 3.198, 14.867], [10.009, 7.016, 18.28], [0.787, 1.88, 18.347], [8.323, 3.49, 21.873], [9.673, 5.235, 20.01], [4.328, 3.49, 23.454], [6.912, 5.243, 22.357], [4.365, 8.792, 19.612], [0.66, 5.295, 18.53], [5.795, 6.992, 22.064], [0.228, 1.74, 23.874], [0.228, 8.742, 23.876], [5.919, 1.684, 18.484], [8.465, 0.917, 15.467], [8.665, 3.455, 19.742], [3.182, 6.267, 14.007], [1.964, 5.274, 20.214], [3.074, 10.491, 21.865], [5.475, 8.739, 23.879], [1.903, 8.702, 20.265], [9.58, 3.49, 23.454], [4.802, 7.697, 15.652], [1.661, 5.245, 22.352], [1.959, 1.822, 20.185], [10.005, 3.611, 18.119], [4.727, 3.347, 18.058], [1.665, 1.742, 22.35], [0.544, 6.994, 22.061], [7.026, 6.937, 18.363], [6.915, 1.74, 22.359], [4.48, 1.738, 20.007], [7.197, 10.497, 18.054], [8.267, 9.77, 16.493], [8.464, 7.025, 19.737], [5.8, 3.492, 22.067], [2.009, 3.549, 18.286], [1.664, 8.743, 22.349], [0.549, 10.492, 22.06], [0.226, 5.242, 23.876], [5.473, 5.242, 23.88], [9.699, 1.586, 19.638], [3.394, 3.53, 19.701], [9.577, 6.991, 23.453], [8.326, 10.484, 21.873], [7.171, 5.089, 20.184], [7.277, 8.759, 20.308], [7.195, 1.671, 20.195], [8.464, 10.347, 19.735], [3.072, 3.493, 21.87], [9.582, 10.488, 23.453], [8.286, 5.243, 23.827], [8.288, 1.743, 23.828], [0.681, 8.664, 18.608], [3.032, 5.247, 23.823], [1.73, 10.471, 18.364], [7.611, 5.225, 16.451], [6.913, 8.741, 22.357], [3.068, 7.0, 21.867], [0.547, 3.493, 22.061], [3.036, 1.744, 23.822], [4.324, 6.993, 23.452], [5.476, 1.74, 23.879], [3.406, 7.112, 19.828], [2.235, 7.078, 18.189], [8.286, 8.74, 23.83], [6.187, 5.165, 18.274], [3.054, 6.324, 15.979], [6.267, 3.96, 14.708], [7.745, 3.258, 15.892], [6.502, 6.51, 15.252], [0.999, 5.544, 16.479], [9.773, 8.766, 20.074], [0.066, 9.564, 14.96], [0.75, 1.858, 16.335], [4.505, 5.434, 19.512], [7.347, 3.352, 18.176], [9.693, 9.899, 17.848], [4.601, 9.366, 16.694], [6.15, 1.976, 16.407], [10.328, 1.091, 14.619], [4.978, 5.453, 16.531], [0.85, 3.96, 15.24], [7.558, 8.162, 15.64], [2.653, 1.316, 11.899], [2.093, 8.154, 15.614], [4.67, 3.231, 15.692], [9.082, 8.121, 11.932], [3.962, 1.93, 14.309]]}, "structure_after_r2SCAN": {"cell_angstrom": [10.5, 10.5, 29.0], "elements": "O Si Si Si O O O Si O O O Si Si O Si O Si Si Si O Si O O Si O O O Si Si O O O O O Si O O Si O O Si O O O O Si O O Si O O O O Si O Si O O O Si Si O O Si O O O O O O O O Hf O O Hf O O O O Hf O O Hf Hf O Hf O O O Hf O Hf O O O O O Hf O Hf O O O Hf O O Hf O O Hf Hf O O Hf O O O O Hf Hf O O O O Hf O Hf O O Hf O O O Hf O O O Hf O Hf O O Hf Zr O Zr Zr O O O O O O O Hg O Zr O Zr O O O Zr Hg O", "tags": "1110001111100100011011100101100111000101100000110010101100000111001000012121221112122112221111122121211122121111212222112211112222121122222211211111111111111111111111", "positions_angstrom": [[2.643, 5.95, 11.222], [3.893, 4.873, 11.18], [6.423, 7.377, 9.072], [1.159, 3.825, 5.909], [6.919, 7.622, 5.925], [6.469, 1.469, 6.146], [9.955, 4.161, 9.851], [8.733, 3.523, 10.747], [9.826, -0.081, 12.526], [7.71, 0.385, 11.05], [1.051, 7.697, 12.954], [8.874, 3.632, 6.234], [10.361, 4.846, 8.41], [3.611, 3.79, 12.308], [3.841, 4.795, 5.713], [1.033, 4.197, 7.496], [7.846, 0.888, 6.824], [7.07, 1.176, 9.763], [4.694, 9.825, 9.828], [4.77, 3.497, 5.314], [6.915, 5.821, 11.594], [9.998, 0.866, 9.976], [2.158, 10.008, 13.239], [8.081, 8.376, 6.808], [1.217, 0.791, 8.146], [7.987, 4.61, 11.657], [1.856, 8.238, 7.326], [1.494, 8.788, 14.163], [0.599, 10.412, 9.33], [8.982, 2.022, 6.528], [10.392, 9.069, 8.778], [4.87, 0.439, 17.393], [5.543, 8.47, 9.822], [7.318, 6.783, 12.87], [2.26, 1.358, 7.043], [3.602, 4.779, 7.312], [3.718, 9.927, 8.536], [9.222, 0.858, 11.375], [2.317, 4.683, 5.12], [7.535, 2.735, 9.94], [3.178, 2.37, 12.898], [7.567, 8.204, 8.368], [1.594, 2.268, 5.894], [10.159, 4.002, 5.283], [4.715, 6.122, 5.391], [6.066, 3.047, 6.197], [5.326, 5.515, 11.585], [5.519, 0.736, 9.791], [0.318, 7.854, 7.802], [0.245, 6.421, 8.576], [1.526, 9.944, 10.573], [8.157, 9.908, 6.267], [1.646, 2.444, 13.43], [4.162, 3.597, 8.254], [9.311, 2.419, 11.818], [1.997, 6.293, 12.71], [7.372, 3.883, 5.673], [3.384, 2.216, 7.855], [7.768, 0.681, 8.409], [3.17, 9.232, 7.16], [5.41, 7.195, 6.401], [4.016, 4.095, 9.766], [7.213, 6.481, 10.147], [2.62, 10.328, 11.695], [5.585, 6.609, 7.916], [2.811, 0.039, 6.267], [3.957, 9.577, 11.248], [9.612, 7.793, 6.681], [8.996, 4.578, 7.557], [4.389, 8.449, 6.469], [5.712, 3.369, 7.769], [1.032, 5.131, 13.233], [5.015, 10.383, 22.952], [3.302, 4.331, 15.058], [6.487, 10.384, 21.567], [3.899, -0.07, 19.209], [3.722, 8.64, 23.324], [9.008, 6.882, 21.372], [9.904, 3.151, 14.527], [10.617, 6.924, 17.843], [1.409, 1.788, 17.914], [9.011, 3.383, 21.374], [10.304, 5.108, 19.54], [5.015, 3.383, 22.954], [7.599, 5.136, 21.858], [4.996, 8.718, 19.057], [1.254, 5.192, 18.118], [6.482, 6.884, 21.564], [0.916, 1.633, 23.375], [0.916, 8.634, 23.377], [6.497, 1.607, 17.998], [8.893, 0.971, 15.177], [9.274, 3.338, 19.234], [3.278, 6.583, 13.619], [2.616, 5.17, 19.711], [3.762, 10.384, 21.366], [6.163, 8.632, 23.38], [2.561, 8.592, 19.738], [10.267, 3.383, 22.955], [5.189, 7.719, 15.159], [2.349, 5.138, 21.853], [2.602, 1.741, 19.667], [10.624, 3.517, 17.601], [5.319, 3.329, 17.574], [2.352, 1.635, 21.851], [1.231, 6.886, 21.562], [7.632, 6.872, 17.823], [7.602, 1.633, 21.86], [5.114, 1.656, 19.508], [7.719, 10.444, 17.597], [8.796, 9.734, 16.069], [9.094, 6.937, 19.247], [6.487, 3.384, 21.567], [2.63, 3.458, 17.751], [2.351, 8.636, 21.85], [1.236, 10.385, 21.561], [0.914, 5.135, 23.377], [6.16, 5.135, 23.38], [10.334, 1.5, 19.15], [3.992, 3.45, 19.23], [10.265, 6.884, 22.954], [9.013, 10.377, 21.374], [7.82, 5.002, 19.652], [7.925, 8.64, 19.765], [7.842, 1.603, 19.678], [9.074, 10.275, 19.258], [3.76, 3.386, 21.37], [10.27, 10.381, 22.953], [8.974, 5.136, 23.328], [8.976, 1.636, 23.329], [1.273, 8.584, 18.126], [3.72, 5.14, 23.324], [2.293, 10.381, 17.885], [8.038, 5.188, 15.992], [7.601, 8.634, 21.857], [3.756, 6.893, 21.368], [1.235, 3.386, 21.562], [3.724, 1.636, 23.323], [5.012, 6.886, 22.952], [6.164, 1.633, 23.38], [4.051, 7.031, 19.347], [2.866, 6.95, 17.693], [8.974, 8.633, 23.33], [6.758, 5.089, 17.88], [3.447, 6.395, 15.621], [6.575, 4.065, 14.311], [8.109, 3.189, 15.433], [6.879, 6.489, 14.969], [1.435, 5.592, 16.06], [10.43, 8.7, 19.623], [0.162, 9.527, 14.761], [1.252, 1.685, 15.874], [5.14, 5.339, 19.124], [7.927, 3.245, 17.638], [10.198, 9.788, 17.425], [5.01, 9.414, 16.151], [6.56, 1.945, 15.859], [10.734, 1.164, 14.29], [5.378, 5.517, 16.196], [1.22, 4.035, 14.893], [8.062, 8.164, 15.062], [3.008, 1.381, 11.625], [2.315, 8.267, 15.424], [5.028, 3.298, 15.36], [8.95, 8.455, 12.976], [4.217, 1.95, 14.047]]}, "run_times": ["melt and quench of 2 cells with the learned potential PET-MAD, 64 runs (166 atoms): 2,075 to 6,027 s each on 4 vCPUs (AMD EPYC, Intel Xeon).", "r²SCAN relaxation, 120 runs (166 atoms): 161 to 1,134 s each on 16 vCPUs (AMD EPYC, Intel Xeon).", "HSE06 single point, 3 runs (166 atoms): 475 to 554 s each on 16 vCPUs (AMD EPYC)."]}